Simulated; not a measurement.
{"formula": "Cu2GaAlO4", "space_group": "P-3m1", "property": "vacancy", "of": {"defect": "O vacancy", "site": ["O", "2d", "1/3", "2/3", 0.0905], "charge": 0}, "method": {"name": "r²SCAN supercell, relaxed in a fixed cell", "program": "dft", "known_error": "In 25 pure metals the vacancy's energy was 0.3 eV from the measured one on average and up to 1.1 eV off, and O's in twelve oxides 0.8 eV and up to 1.9; no alloy or metallic compound was checked, and of magnetic compounds only two oxides, whose O vacancies were 0.3 and 0.9 eV too high."}, "notes": ["It is in a supercell of 96 atoms that repeats every 10.1 Å.", "In the compound the chemical potential of O is at most its element's, and wherever it is lower, the vacancy costs less by as much.", "Only the neutral defect was calculated, though in a crystal with a gap a charged one may cost less.", "An element's sites are numbered in the order in which the structure lists them.", "The remaining notes are on the crystal's structure and ground state.", "r²SCAN binds monovalent Cu in oxides too weakly against divalent Cu and the metal, by about 0.1 eV for each Cu atom in our test against measurement. So it makes Cu₂O unstable against CuO and Cu, though the real one is stable.", "r²SCAN puts Cu's and Ag's filled d levels too high, so such a compound's gap is typically 0.8 to 1.5 eV too narrow, and can close."], "structure": {"cell": {"a": 2.905, "c": 11.375}, "sites": [["Cu", "2d", "1/3", "2/3", 0.2534], ["Ga", "1a", 0, 0, 0], ["Al", "1b", 0, 0, 0.5], ["O", "2d", "1/3", "2/3", 0.0905], ["O", "2d", "1/3", "2/3", 0.4167]], "relaxed_in": "r²SCAN", "starting_structure": "a calculated one from the Open Quantum Materials Database"}, "values": {"formation_energy_with_its_atom_put_in_its_element_eV": 5.02, "the_same_with_no_atom_moved_eV": 5.33, "element_as": "O₂ molecules", "change_of_net_moment_muB": 0.0}, "ground_state": {"method": "r²SCAN", "program": "dft", "energy_above_hull_meV_per_atom": 10, "magnetic_order": "none"}, "notes_on_the_results": {"notes": ["Of the sites that DFT relaxed, the cheapest is O1.", "Relaxing moves the nearest atoms: 1 Cu by 0.33 Å inwards; 3 Ga by 0.08 Å inwards.", "The crystal's gap in r²SCAN is 1.72 eV, and the vacancy leaves no level deep in it, and no free electrons or holes. Its filled levels lie in the valence band or near it, so any electrons that it frees lie that low, which doesn't rule out a deep donor.", "A learned potential (PET-OMat) gave DFT its first guess, and found no other low minimum by pushing the atoms around this vacancy. From the undistorted crystal, DFT reached the same energy. A further site was relaxed only with that potential, which puts O2 higher, though it can misrank them."]}, "run_times": {"this_property": ["The learned potential PET-OMat, relaxations of a supercell with a vacancy (95 atoms, 2 defect positions): 43 s on 16 vCPUs (Intel Xeon).", "r²SCAN relaxation in a fixed cell, 2 runs (2×2×2 k-mesh): 24 s (95 atoms, 6 steps) and 33 s (96 atoms, 5 steps) on 16 vCPUs (AMD EPYC).", "r²SCAN single point, 3 runs (95 atoms): from 29 s to 35 s (both of those: 2×2×2 k-mesh, spin-polarised) on 16 vCPUs (AMD EPYC), summing to 95 s.", "r²SCAN single point, 3 runs: from 4 s (8 atoms, 324 k-points) to 3.4 min (95 atoms, 2×2×2 k-mesh, spin-polarised) on 4 vCPUs (Intel Xeon), summing to 3.5 min.", "r²SCAN single point, 2 runs (95 atoms, 2×2×2 k-mesh): 18 s and 42 s (spin-polarised) on 16 vCPUs (AMD EPYC).", "r²SCAN relaxation in a fixed cell (95 atoms, 2×2×2 k-mesh, 6 steps): 4 s on one H100 GPU.", "Together these used 82 vCPU-minutes and 4 s of an H100.", "Its runs, timed or not, include those on the perfect crystal, but not any shared ones behind its element's energy."]}}